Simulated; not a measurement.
{"conductor": "TiSi2 (C49)", "space_group": "Cmcm (63)", "shape": "a free-standing (110) film with both faces ending in Si that, as cut, lies 0.40 Å above the next layer, of Si", "atoms_in_the_bare_cut's_repeat": "Ti6Si14", "nominal_thickness_nm_at_r²SCAN's_lattice": 1.14, "series": ["The (110) films of TiSi2 (C49) with both faces ending in Si that, as cut, lies 0.40 Å above the next layer, of Si", "Conductors' bare films of about 1.15 nm in thickness"], "about": "The ballistic conductance counts the channels that are open along the current, with the atoms at rest. It's the most that this perfect periodic structure could pass, with ideal contacts, and isn't a resistivity: a real line conducts far less once it's longer than a mean free path, and roughness can scatter its surface's states most.", "method": "Plane-wave PAW DFT in VASP, in r²SCAN, PBEsol and RPBE, at 450 eV, with the datasets Si and Ti_pv, about 15 Å of vacuum and no dipole correction. The structure is r²SCAN's, and in PBEsol and RPBE it's scaled evenly to that method's own bulk volume, without being relaxed again. The self-consistent run, which gives the work function, has a Gaussian smearing of 0.06 eV, and k-points that span 60 Å or more. In its fixed potential we took the bands and their slopes at 811 k-points in r²SCAN, on a mesh that is 3 times as fine near the Fermi level. Our own script then continued each level linearly across its cell of that mesh, found the chemical potential at 300 K, and averaged the number of open channels over the electrons' energies. The bulk's values are calculated likewise, along the same direction. The nominal thickness is that of a layer that holds the conductor's atoms at the bulk's mean volume for an atom. The excess energy is at 0 K, over as much of the bulk crystal as its atoms make, with the rest as diamond Si. That is a lower bound, as the conductor may form a richer compound before it can stand beside that element. 1 fΩ m² is 10⁻¹⁵ Ω m², and one quantum is 77.5 µS.", "structure_found_by": "It's a flat cut through the crystal. It keeps r²SCAN's bulk lattice along its plane, in the shortest repeat. PBEsol relaxed all its atoms, both as cut and from a shaken start with no symmetry. The shaken one ended no lower, to within 7 meV, so r²SCAN then relaxed the other. Longer repeats and other packings weren't searched, so it needn't be the lowest form, and a real film might reconstruct or break up. r²SCAN's relaxation has 0.1 eV of smearing, and k-points that span 40 Å or more. With those it also tried a start with parallel moments and one with mixed signs. No moment of 0.1 μB stayed that lowers the cell by 3 meV, so the final runs start with no spin.", "tests": "Our sums gave free electrons' exact conductance within 1% in one, two and three dimensions, but they can miscount at a node or a small gap, usually upwards, unless the mesh there is very fine. Several metals' bulk conductances are within about 1% of those that a second code, our DFT code, gave by another method, and CoSi's and CuAl2's within 3%. A finer mesh moved most tested bulks' by at most about 1%. In seven films, of Cu, Ru, Mo, NiAl, MoP, CoSi and NbAs, a cutoff of 600 eV, 5 Å more vacuum, denser k-points or a finer mesh for the bands moved r²SCAN's conductance by at most 1.1%, its excess energy by 0.4% and its work function by 0.03 eV (0.7%). ", "lab_check": "The conductance hasn't been checked against measurements. The work functions missed our check, on 24 clean faces of ten elements, in films of 1.5 nm or more, against Derry, Kern and Worth's recommended values (as arXiv:1902.07811 quotes them). On average r²SCAN's were 0.28 eV (5.9%) off, PBEsol's 0.20 eV (4.2%) and RPBE's 0.41 eV (8.7%), mostly too low, where our mark was 5%. Their changes between faces were 38 to 43% off, against a mark of 35%, though about 89% had the right sign.", "results": {"r²SCAN": {"ballistic_conductance_along": {"[001]": {"in_quanta_of_2e2_over_h_per_nm_of_width": 4.11, "per_area_of_the_cross_section_per_fOhm_m2": 0.28, "the_bulk's_per_fOhm_m2": 0.375, "over_the_bulk's": 0.747, "quanta_with_the_chemical_potential_shifted_by_eV": {"-0.2": 5.08, "-0.1": 4.35, "+0.1": 3.59, "+0.2": 3.76}, "conductivity_over_the_bulk's_if_all_states_had_one_lifetime": 0.377}, "[1-10]": {"in_quanta_of_2e2_over_h_per_nm_of_width": 3.62, "per_area_of_the_cross_section_per_fOhm_m2": 0.247, "the_bulk's_per_fOhm_m2": 0.238, "over_the_bulk's": 1.04, "quanta_with_the_chemical_potential_shifted_by_eV": {"-0.2": 2.97, "-0.1": 2.85, "+0.1": 4.0, "+0.2": 3.35}, "conductivity_over_the_bulk's_if_all_states_had_one_lifetime": 0.667}}, "density_of_states_at_the_chemical_potential_per_eV_and_atom_of_the_conductor": 0.447, "the_bulk's_density_of_states": 0.249, "work_function_eV": 5.02, "excess_energy_eV_per_atom": 0.291, "excess_energy_per_nominal_surface_J_m2": 1.87}, "PBEsol": {"lengths_scaled_by": 0.994, "ballistic_conductance_along": {"[001]": {"in_quanta_of_2e2_over_h_per_nm_of_width": 3.89, "per_area_of_the_cross_section_per_fOhm_m2": 0.267, "the_bulk's_per_fOhm_m2": 0.383, "over_the_bulk's": 0.696, "quanta_with_the_chemical_potential_shifted_by_eV": {"-0.2": 4.84, "-0.1": 4.17, "+0.1": 3.82, "+0.2": 3.86}, "conductivity_over_the_bulk's_if_all_states_had_one_lifetime": 0.356}, "[1-10]": {"in_quanta_of_2e2_over_h_per_nm_of_width": 3.43, "per_area_of_the_cross_section_per_fOhm_m2": 0.235, "the_bulk's_per_fOhm_m2": 0.252, "over_the_bulk's": 0.933, "quanta_with_the_chemical_potential_shifted_by_eV": {"-0.2": 2.95, "-0.1": 2.74, "+0.1": 3.97, "+0.2": 3.45}, "conductivity_over_the_bulk's_if_all_states_had_one_lifetime": 0.571}}, "density_of_states_at_the_chemical_potential_per_eV_and_atom_of_the_conductor": 0.46, "the_bulk's_density_of_states": 0.263, "work_function_eV": 4.96, "excess_energy_eV_per_atom": 0.289, "excess_energy_per_nominal_surface_J_m2": 1.88}, "RPBE": {"lengths_scaled_by": 1.0098, "ballistic_conductance_along": {"[001]": {"in_quanta_of_2e2_over_h_per_nm_of_width": 4.13, "per_area_of_the_cross_section_per_fOhm_m2": 0.278, "the_bulk's_per_fOhm_m2": 0.366, "over_the_bulk's": 0.761, "quanta_with_the_chemical_potential_shifted_by_eV": {"-0.2": 5.24, "-0.1": 4.44, "+0.1": 3.68, "+0.2": 3.78}, "conductivity_over_the_bulk's_if_all_states_had_one_lifetime": 0.392}, "[1-10]": {"in_quanta_of_2e2_over_h_per_nm_of_width": 3.66, "per_area_of_the_cross_section_per_fOhm_m2": 0.247, "the_bulk's_per_fOhm_m2": 0.238, "over_the_bulk's": 1.04, "quanta_with_the_chemical_potential_shifted_by_eV": {"-0.2": 3.22, "-0.1": 2.8, "+0.1": 3.87, "+0.2": 3.25}, "conductivity_over_the_bulk's_if_all_states_had_one_lifetime": 0.671}}, "density_of_states_at_the_chemical_potential_per_eV_and_atom_of_the_conductor": 0.492, "the_bulk's_density_of_states": 0.27, "work_function_eV": 4.86, "excess_energy_eV_per_atom": 0.246, "excess_energy_per_nominal_surface_J_m2": 1.55}}, "agreement_on_the_conductance_per_area": {"[001]": {"range_across_methods_as_percent_of_their_mean": 5, "it_is": "below the bulk's in every method"}, "[1-10]": {"range_across_methods_as_percent_of_their_mean": 5, "it_is": "above the bulk's in some methods, and below it in others"}}, "inside_the_film": {"about": "In r²SCAN. The shares of the conductance along [001] weigh each state by its projections on the atoms' spheres, which favour d orbitals.", "layers": 20, "spacings_of_the_top_layers_in_the_bulk_and_here_A": [[0.398, 0.316], [0.656, 0.778], [0.5, 0.471]], "percent_of_the_conductance_by_layer_from_the_top": [["Si", 5.0], ["Si", 2.6], ["Si", 4.2], ["Ti", 15.6], ["Ti", 11.5], ["Si", 0.9], ["Si", 0.9], ["Si", 0.6], ["Si", 1.1], ["Ti", 7.5], ["Ti", 7.5], ["Si", 1.1], ["Si", 0.6], ["Si", 0.9], ["Si", 0.9], ["Ti", 11.5], ["Ti", 15.6], ["Si", 4.2], ["Si", 2.6], ["Si", 5.0]]}, "structure_in_r²SCAN": {"repeat_A": [[3.5662, 0.0, 0.0], [0.0, 6.9892, 0.0]], "currents'_directions": {"[001]": [1.0, 0.0, 0.0], "[1-10]": [0.0, 1.0, 0.0]}, "atoms_A": [["Si", 2.675, 5.231, 7.436], ["Si", 0.892, 3.753, 7.752], ["Si", 2.675, 1.565, 8.53], ["Ti", 0.892, 6.526, 9.0], ["Ti", 2.675, 3.891, 9.8], ["Si", 0.892, 1.949, 10.186], ["Si", 2.675, 6.49, 10.838], ["Si", 0.892, 4.963, 11.28], ["Si", 2.675, 2.373, 11.953], ["Ti", 0.892, 0.449, 12.47], ["Ti", 2.675, 4.759, 13.13], ["Si", 0.892, 2.835, 13.647], ["Si", 2.675, 0.245, 14.32], ["Si", 0.892, 5.707, 14.762], ["Si", 2.675, 3.26, 15.414], ["Ti", 0.892, 1.317, 15.8], ["Ti", 2.675, 5.672, 16.6], ["Si", 0.892, 3.643, 17.07], ["Si", 2.675, 1.455, 17.848], ["Si", 0.892, -0.022, 18.164]]}, "run_times": ["r²SCAN relaxation of a bulk crystal, in VASP, 4 runs (2 to 6 atoms): 14 to 441 s each on 16 vCPUs (AMD EPYC, Intel Xeon).", "r²SCAN bands of a bulk crystal, in VASP (6 atoms): 3,177 s on 32 vCPUs (Intel Xeon).", "PBEsol relaxation of a bulk crystal, in VASP, 4 runs (2 to 6 atoms): 5 to 194 s each on 16 vCPUs (AMD EPYC, Intel Xeon).", "PBEsol bands of a bulk crystal, in VASP (6 atoms): 1,319 s on 32 vCPUs (Intel Xeon).", "RPBE relaxation of a bulk crystal, in VASP, 4 runs (2 to 6 atoms): 10 to 260 s each on 16 vCPUs (AMD EPYC, Intel Xeon).", "RPBE bands of a bulk crystal, in VASP (6 atoms): 2,417 s on 32 vCPUs (AMD EPYC).", "PBEsol relaxation of a film, in VASP, 2 runs (20 atoms): 562 to 696 s each on 32 vCPUs (AMD EPYC).", "r²SCAN relaxation of a film, in VASP (20 atoms): 854 s on 32 vCPUs (AMD EPYC).", "r²SCAN single point of a film, in VASP, 2 runs (20 atoms): 535 to 716 s each on 32 vCPUs (Intel Xeon).", "r²SCAN bands of a film, in VASP (20 atoms): 9,962 s on 32 vCPUs (AMD EPYC).", "r²SCAN single point of a bulk crystal, in VASP, 2 runs (2 to 6 atoms): 27 to 553 s each on 16 vCPUs (AMD EPYC).", "PBEsol bands of a film, in VASP (20 atoms): 3,525 s on 32 vCPUs (AMD EPYC).", "PBEsol single point of a bulk crystal, in VASP, 2 runs (2 to 6 atoms): 9 to 189 s each on 16 vCPUs (AMD EPYC, Intel Xeon).", "RPBE bands of a film, in VASP (20 atoms): 5,694 s on 32 vCPUs (AMD EPYC).", "RPBE single point of a bulk crystal, in VASP, 2 runs (2 to 6 atoms): 9 to 245 s each on 16 vCPUs (AMD EPYC, Intel Xeon)."]}